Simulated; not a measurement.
{"formula": "Rb2WBr2Cl4", "space_group": "I4/mmm", "property": "band gap", "method": {"name": "HSE06, without phonons or spin–orbit coupling", "program": "dft", "known_error": "In our one test on a magnet of a 4d or 5d metal HSE06's gap was about 2 eV wider than the measured one, and in 44 magnetic insulators of 3d metals it missed by 0.7 eV on average."}, "notes": ["Whether the gap is direct is judged in the zone of the magnetic cell, which is twice as large as the crystal's primitive cell and folds its bands.", "Spin–orbit coupling, which is left out, may change this gap.", "An atomic sphere holds only a third to three quarters of a 4d or 5d ion's spin.", "The remaining notes are on the crystal's structure and ground state.", "The magnetic orders were compared without spin–orbit coupling, which is strong on W, and can change which is lowest.", "r²SCAN+U+rVV10 can choose the wrong magnetic order, or give one to a crystal that really has none."], "caution": "The crystal's structure or ground state is in some doubt; see the notes after the results.", "values": {"band_gap_eV": 1.37, "gap_type": "direct", "least_direct_gap_eV": 1.37, "band_gap_with_spin_orbit_eV": null, "sizes_of_the_largest_moments_within_atomic_spheres_μB": {"W": 1.21}}, "structure": {"cell": {"a": 7.047, "c": 10.506}, "sites": [["Rb", "4d", 0, 0.5, 0.25], ["W", "2a", 0, 0, 0], ["Br", "4e", 0, 0, 0.2462], ["Cl", "8h", 0.2389, 0.2389, 0]], "relaxed_in": "r²SCAN+U+rVV10 (U = 3 eV on W)", "starting_structure": "a calculated one from the Alexandria database"}, "ground_state": {"method": "r²SCAN+U+rVV10", "program": "dft", "energy_above_hull_meV_per_atom": 0, "band_gap_eV": 1.61, "band_gap_with_spin_orbit_eV": 1.5, "magnetic_order": "antiferromagnetic"}, "notes_on_the_results": {"notes": ["HSE06 with spin–orbit coupling isn't set up here for magnets. The change that the coupling makes in r²SCAN+U+rVV10 would leave a gap of 1.25 eV, but what it does to this partly filled shell there needn't hold in HSE06.", "The remaining notes are on the crystal's structure and ground state.", "The gap in r²SCAN+U+rVV10 may be too narrow, but a U on Mo or W can also open a gap in a crystal that is really a metal."]}, "run_times": {"this_property": ["HSE06 single point with band energies (18 atoms, 18 k-points, bands at 5 k-points, spin-polarised): 36 s on 16 vCPUs (Intel Xeon).", "HSE06 single point with band energies (18 atoms, 18 k-points, bands at 5 k-points, spin-polarised): 39 s on 32 vCPUs (Intel Xeon).", "PBEsol+U single point, 2 runs (18 atoms, 4 k-points, spin-polarised): 7 to 8 s each on 4 vCPUs (Intel Xeon).", "PBEsol+U search for the lowest filling of the orbitals (18 atoms, 4 k-points, spin-polarised, light settings): 31 s on 4 vCPUs (Intel Xeon).", "Together these used 33 vCPU-minutes."]}}